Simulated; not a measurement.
{"formula": "Ce2RhSi3", "space_group": "P6/mmm", "property": "a calculation that gave no result", "of": {"calculation": "magnetocrystalline anisotropy", "settings": {"functional": "r2SCAN", "self-consistent": false}}, "method": {"name": "magnetocrystalline anisotropy, for the crystal as relaxed in r²SCAN", "program": "dft"}, "notes": ["The remaining notes are on the crystal's structure and ground state.", "A measured crystal that otherwise matches it is reported with a distortion to a lower symmetry, which the calculated one lacks.", "r²SCAN leaves the 4f electron of trivalent Ce at the Fermi level, which can make an insulator a metal. A partly filled 4f shell has several states in r²SCAN, and a calculation can end in one that is up to 0.1 eV per atom above the lowest.", "r²SCAN can give a metal moments that are too large, or that the real one lacks, and can choose the wrong order."], "caution": "The crystal's structure or ground state is in some doubt; see the notes after the results.", "structure": {"cell": {"a": 8.216, "c": 4.209}, "sites": [["Ce", "1a", 0, 0, 0], ["Ce", "3f", 0.5, 0, 0], ["Rh", "2d", "1/3", "2/3", 0.5], ["Si", "6m", 0.166, 0.332, 0.5]], "relaxed_in": "r²SCAN", "starting_structure": "a measured one from the Crystallography Open Database"}, "ground_state": {"method": "r²SCAN", "program": "dft", "energy_above_hull_meV_per_atom": 0, "magnetic_order": "ferromagnetic", "kind_of_order_is_decided_in_this_method": false}, "notes_on_the_results": {"notes": ["The anisotropy is not settled, since the spins' response to spin–orbit coupling could not be solved.", "The remaining notes are on the crystal's structure and ground state.", "The crystal's relaxation began in space group P-62c with 24 atoms in the primitive cell, and ended within 0.03 Å of the higher symmetry of space group P6/mmm.", "The magnetic order is undecided, since the lowest states are too close to rank with confidence.", "A distortion to a lower symmetry shifts atoms by up to 0.03 Å, which is averaged out in the structure that is given."]}, "run_times": {"this_calculation": ["r²SCAN single point with force-theorem magnetic anisotropy, stopped by an error (24 atoms, 5×5×5 k-mesh, spin-polarised): 9.3 min on 16 vCPUs (AMD EPYC)."]}}